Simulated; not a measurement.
{"fragment": "CoCl2", "formula": "CoCl2", "face": "Co(0001)", "about": "Part of a network of reactions for the thermal atomic layer deposition of Co on itself. The slab was cut from the crystal at rev-vdW-DF2's lattice (a = 2.478, c = 4.003 Å), and is 6.0 Å thick, with its lowest 50% of atoms held. It's a magnet in rev-vdW-DF2, with up to 1.7 μB on an atom, and the learned potentials that proposed its structures take no spin. In rev-vdW-DF2's tests of this slab with Cl, CO and an adatom, a finer k-mesh than the energies' moved an energy of adsorption by up to 0.02 eV (1.2%), a wider cell (where the site was the same) by 0.01 eV (0.7%), and more held layers by 0.02 eV (0.9%), where the percentages are of those energies' mean size. r²SCAN+rVV10 makes the clean slab a stronger magnet than rev-vdW-DF2 does (1.80 μB an atom against 1.67), and can stand apart on it: counted from CH₄ and H₂, it puts a C atom 0.67 eV higher, against at most 0.13 on the pure metals without spin.", "method": "Plane-wave PAW DFT. rev-vdW-DF2 made the structures and vibrations, from starts that learned potentials proposed, and r²SCAN+rVV10, optB88-vdW and RPBE are single points on those structures. optB88-vdW is close kin to rev-vdW-DF2, so their agreement shows little, and RPBE has no dispersion, so it binds large fragments too weakly. A star marks what is adsorbed. Each fragment is alone in its cell on a clean face, where a film that grows is crowded and rough. Energies are electronic, with no zero-point energy unless they say so. The slab is Co64, with its lowest 32 atoms held, in a cell of 0.85 nm² by 22.5 Å, with a dipole correction. Its k-mesh is 2×2 shifted for structures and 3×3 shifted for energies, which are extrapolated from a Gaussian smearing of 0.2 eV. Each energy had a search for lower electronic states. rev-vdW-DF2's also tested for a magnet, and the other methods have spin only where it found one. Free molecules and solids were relaxed in rev-vdW-DF2 too, in cells and meshes of their own, and each method has one cutoff for them and the slab. Atoms count as bonded within 1.22 times the sum of their covalent radii plus 0.1 Å, and hollows of different stacking aren't told apart. Wavenumbers are with the slab held still, so by the reduced mass the stretch of a bond to one of its atoms is too low, by up to about half where that atom is much the lighter.", "search": "The learned potential PET-MAD relaxed 112 starts, which were made by bringing the free molecule down onto the face, and as that could put its centre on the slab, 48 more that were docked. It then tried 64 changes to the lowest. Another learned potential relaxed 144 more starts. DFT relaxed 5 of the proposed structures.", "known_errors": ["Against 9 binding energies of H, O and small molecules on Ru, Rh and Ir, derived from measurements, the mean absolute error was 0.33 eV (29% of the mean size) in rev-vdW-DF2, 0.49 (43%) in r²SCAN+rVV10, 0.33 (29%) in optB88-vdW and 0.29 (25%) in RPBE. In rev-vdW-DF2, all of them were too strong. RPBE's error is mostly that of NH₃ and two alkanes, which it binds too weakly or not at all. In rev-vdW-DF2, 7 differences between them of over 0.2 eV (0.61 on average) were 25% off, and 100% had the right sign. So rev-vdW-DF2 missed our pass mark (0.2 eV and 25%, with differences under 50% off and 85% right in sign). Trends between faces are barely tested. No measured case had a halogen, a precursor or a large ligand, or was on Mo or a compound.", "In all 26 whole reactions that were checked against tabulated enthalpies (of metal halides, carbonyls and RuO₄), all four methods put the way from the gaseous precursor to the film too far uphill, by a mean 1.6 to 1.9 eV a molecule (47% to 57% of the mean size). Their spread doesn't show this error, and how it's shared among the steps is unknown.", "A random 75 early fragments were searched again, about three times as hard and from another seed. In rev-vdW-DF2 that found a state over 0.1 eV lower (3% of a mean formation energy) in 6 of them, by at most 0.8 eV. The larger ones among them had had about 50 to 65 starts on PET-MAD, where later ones have 112."], "first_starts_that_became_something_else_on_PET-MAD": {"CoCl* + Cl*": 27}, "adsorption_energy_eV": {"reaction": "CoCl2(g) → CoCl2*", "unpaired_electrons_in_the_gas": 3, "rev-vdW-DF2": -3.39, "r²SCAN+rVV10": -3.11, "optB88-vdW": -3.31, "RPBE": -1.99, "range": "1.40 eV, 47% of their mean size (0.28 eV without RPBE)", "signs": "agree"}, "formation_energy_eV": {"reaction": "Co(solid) + 2 HCl(g) → CoCl2* + H2(g)", "rev-vdW-DF2": -1.89, "r²SCAN+rVV10": -2.2, "optB88-vdW": -2.03, "RPBE": -1.07, "range": "1.13 eV, 63% of their mean size (0.31 eV without RPBE)", "signs": "agree"}, "desorption": {"about": "Whole, by detailed balance with an ideal gas, assuming that every collision sticks with no barrier, on 15 sites a nm². It may react sooner. The adsorbate's atoms vibrate harmonically on a rigid slab, with imaginary modes and those under 50 cm⁻¹ raised to that, which understates the entropy of what is loosely bound.", "°C": [200, 300, 400], "rev-vdW-DF2_zero_point_change_on_adsorbing_eV": 0.03, "free_energy_of_adsorption_at_10_Pa_eV": {"rev-vdW-DF2": [-2.09, -1.83, -1.57], "r²SCAN+rVV10": [-1.81, -1.55, -1.29], "optB88-vdW": [-2.01, -1.75, -1.49], "RPBE": [-0.69, -0.43, -0.17]}, "log10_rate_constant_per_s": {"rev-vdW-DF2": [-18.4, -12.3, -8.0], "r²SCAN+rVV10": [-15.4, -9.8, -5.9], "optB88-vdW": [-17.5, -11.6, -7.4], "RPBE": [-3.5, 0.0, 2.5], "range": [14.9, 12.3, 10.5], "range_without_RPBE": [3.0, 2.5, 2.1]}}, "in_rev-vdW-DF2": {"bonded": "Co to 4 Co; Cl to 1 Co (×2)", "bonds_to_the_slab_Å": {"Co1–Co(s)": [2.26, 2.26, 2.75, 2.75], "Cl2–Co(s)": [2.31], "Cl3–Co(s)": [2.31]}, "own_bonds_Å": {"Co1–Cl2": 2.17, "Co1–Cl3": 2.18}, "bader_charge_e": -0.53, "bader_charges_e": {"Co1": 0.48, "Cl2": -0.5, "Cl3": -0.5}, "work_function_eV": {"clean": 5.21, "with_it": 5.23}, "d_band_centre_of_the_bonded_atoms_when_clean_eV": -1.39, "moment_of_the_cell_μB": {"clean": 106.89, "with_it": 108.52}, "largest_move_of_a_slab_atom_Å": 0.13, "wavenumbers_cm-1": "37 52 60 135 173 177 194 267 356", "structure_Å": "Co1 0.00 0.00 1.83; Cl2 1.81 -1.05 2.43; Cl3 -1.81 1.05 2.44; Co(s) -1.87 1.08 0.13; Co(s) -0.66 -1.13 -0.02; Co(s) 0.65 1.14 -0.02; Co(s) 1.87 -1.08 0.13"}, "run_times": ["a search for a fragment's poses with the learned potential PET-MAD (67 atoms): 636 s on 16 vCPUs (Intel Xeon).", "relaxations with a learned potential, and not DFT (67 atoms): 24 s on one shared H100.", "rev-vdW-DF2 relaxation of a slab, 6 runs (64 to 67 atoms): 82 to 269 s each on 16 vCPUs (AMD EPYC, Intel Xeon).", "rev-vdW-DF2 single point on a slab, with a search for lower electronic states, 3 runs (64 to 67 atoms): 138 to 294 s each on 16 vCPUs (AMD EPYC, Intel Xeon).", "r²SCAN+rVV10 single point on a slab, with a search for lower electronic states, 2 runs (64 to 67 atoms): 241 to 803 s each on 16 vCPUs (AMD EPYC, Intel Xeon).", "optB88-vdW single point on a slab, with a search for lower electronic states, 2 runs (64 to 67 atoms): 139 to 277 s each on 16 vCPUs (AMD EPYC, Intel Xeon).", "RPBE single point on a slab, with a search for lower electronic states, 2 runs (64 to 67 atoms): 124 to 143 s each on 16 vCPUs (AMD EPYC).", "rev-vdW-DF2 force constants of an adsorbate by finite differences in the DFT code (67 atoms): 381 s on 16 vCPUs (AMD EPYC)."]}